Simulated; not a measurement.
{"formula": "K3Ce2VSe6", "space_group": "C2/m", "property": "magnetic ground state among collinear orders", "method": {"name": "r²SCAN+rVV10", "program": "dft", "known_error": "On compounds of Ce, Yb and the actinides in our tests, it told rightly whether a magnet has a net moment or is an antiferromagnet in 29 of 41, and gave moments to 30 of 43 that have no magnetic order. Its competing phases and elements may have used any of our builds. Put on one zero, their energies agreed within 0.13 meV per atom in nine of ten, but about one magnetic run in fifty ended in another state."}, "notes": ["The moments are spins alone, and a site's is that within a sphere whose radius is about 0.4 of its atom's shortest bond.", "A label such as Se1 counts that element's sites, in the structure's order.", "r²SCAN leaves the 4f electron of trivalent Ce at the Fermi level, which can make an insulator a metal. A partly filled 4f shell has several states in r²SCAN, and a calculation can end in one that is up to 0.1 eV per atom above the lowest.", "Plain r²SCAN's moments in the antiferromagnetic metals that we tested were about right where the measured ones are large, but 1 to 2 μB too high where those are about 2 μB or less. Plain r²SCAN also gives moments, small or large, to many metals that have no magnetic order.", "Without a U, r²SCAN+rVV10 can turn an insulating sulfide or selenide with moments into a metal, as r²SCAN did GaV₄S₈ in our tests, though most such metals had no gap in HSE06 either.", "The moment on Ce is the spin alone, without the orbital moment, which opposes the spin and is usually larger."], "caution": "Some of these results are doubtful; see the notes after them.", "structure": {"cell": {"a": 7.184, "b": 12.467, "c": 7.95, "beta": 107.71}, "sites": [["K", "2a", 0, 0, 0], ["K", "4g", 0, 0.3298, 0], ["Ce", "4h", 0, 0.1666, 0.5], ["V", "2d", 0, 0.5, 0.5], ["Se", "4i", 0.2542, 0, 0.7051], ["Se", "8j", 0.2252, 0.3433, 0.7048]], "relaxed_in": "r²SCAN+rVV10", "starting_structure": "a calculated one from the Alexandria database"}, "values": {"magnetic_order": "antiferromagnetic", "kind_of_order_is_decided_in_this_method": true, "net_moment_μB_per_formula_unit": 0.0, "site_moments_μB": {"Ce": [0.71, -0.71], "V": [2.39, -2.42], "Se1": [0.04, -0.04], "Se2": [0.04, -0.04]}, "list_of_orders": [{"order": "parallel spins", "energy_meV_per_magnetic_atom": 0}, {"order": "the ground state's order (spins opposed in none of the V–V pairs at 7.19 Å, none of the Ce–Ce pairs at 4.15 Å and all of the Ce–V pairs at 7.94 Å)", "energy_meV_per_magnetic_atom": 0.1}, {"order": "spins opposed in 2/3 of the V–V pairs at 7.19 Å, 2/3 of the Ce–Ce pairs at 4.15 Å and none of the Ce–V pairs at 7.94 Å", "energy_meV_per_magnetic_atom": 8.8}, {"order": "Ce opposed to V (spins opposed in none of the V–V pairs at 7.19 Å, none of the Ce–Ce pairs at 4.15 Å and all of the Ce–V pairs at 7.94 Å)", "energy_meV_per_magnetic_atom": 20}]}, "ground_state": {"method": "r²SCAN+rVV10", "program": "dft", "energy_above_hull_meV_per_atom": 47}, "notes_on_the_results": {"notes": ["By their coarse meshes of k-points, the list's energies can be several meV off.", "V spins are parallel out to 7.19 Å, and opposed in all of the V–V pairs at 7.95 Å and in all at 8.95 Å. Ce spins are parallel out to 7.19 Å, and opposed in all of the Ce–Ce pairs at 7.95 Å and in none at 8.30 Å. The spins form alternating (001) layers, 7.6 Å apart.", "This is the lowest state found from 13 collinear starts. The list's distances and energies, per Ce or V atom, are from rougher runs with fewer k-points, on the structure relaxed from parallel spins. With the full k-points, and relaxed only where that promised a gain, this state lies 12.6 meV per Ce or V atom below parallel spins. Relaxing this order promised next to no gain, so its structure is the one to which the parallel start relaxed. The list leaves out further states, from +8.8 up."]}}